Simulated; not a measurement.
{"formula": "NiCuZn2", "space_group": "Fm-3m", "property": "Bader charges", "method": {"name": "r²SCAN, with Bader's analysis of the density", "program": "our DFT code", "known_error": "In our tests on over 100 crystals, our DFT code's and VASP's mean charges of an element differed by 0.01 e in the median, and by about 0.3 e at most, in perchlorates, where our DFT code's match a calculation with all the electrons."}, "notes": ["A Bader charge is not an oxidation state: in a salt it's usually smaller, and in an alloy it also counts how the atoms share the space.", "Our own script averages the atoms' charges, and gives any maximum of the density on a bond between two like atoms of a non-metal or metalloid to those atoms.", "Electrons between the atoms, as in an electride, count as an atom's unless the density has a maximum there."], "structure": {"cell": {"a": 5.767}, "sites": [["Ni", "4a", 0, 0, 0], ["Cu", "4b", 0.5, 0.5, 0.5], ["Zn", "8c", 0.25, 0.25, 0.25]], "relaxed_in": "r²SCAN", "starting_structure": "a calculated one from the Open Quantum Materials Database"}, "values": {"mean_charges_e": {"Ni": -0.28, "Cu": -0.12, "Zn": 0.2}, "mean_basin_volumes_Å3": {"Ni": 12.6, "Cu": 12.1, "Zn": 11.7}}, "ground_state": {"method": "r²SCAN", "program": "our DFT code", "energy_above_hull_meV_per_atom": 13, "magnetic_order": "none"}, "run_times": {"this_property": ["Our DFT code, r²SCAN single point with Bader charges (4 atoms, 16×16×16 k-mesh): 18 s on 4 vCPUs (Intel Xeon)."]}}